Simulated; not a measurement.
{"formula": "LiGaS2", "space_group": "Pna2_1", "property": "Pockels effect", "method": {"name": "r²SCAN perturbation theory for χ⁽²⁾, the Raman tensors, the Born charges and the vibrations at Γ, in a clamped cell at 0 K and at low optical frequency", "program": "The DFT code, with our own scripts for combining those by Veithen, Gonze and Ghosez's formula", "known_error": "In our tests on ten bulk crystals with gaps over 1.5 eV in r²SCAN, a main entry was typically 16% from the measured one and 0.6 to 1.3 times it, but three or four times off against films of AlN and GaN, and other entries were rougher."}, "notes": ["r is in Voigt's notation, with x, y and z along a, b and c. Symmetry gives the entries that aren't listed, and all change sign in the inverted crystal.", "Each largest value is over all polarisations of the light and directions of the field. The field's sense, which isn't given, is the one that makes r positive, and its parts' signs follow that.", "A field E changes the refractive index n by −n³rE/2.", "The remaining notes are on the crystal's structure and ground state.", "The gap in r²SCAN is typically 20 to 30% too narrow, by our tests."], "structure": {"cell": {"a": 6.532, "b": 7.87, "c": 6.244}, "sites": [["Li", "4a", 0.0854, 0.1224, 0], ["Ga", "4a", 0.0734, 0.626, 0.0037], ["S", "4a", 0.0663, 0.6163, 0.3699], ["S", "4a", 0.0944, 0.1363, 0.3892]], "relaxed_in": "r²SCAN", "starting_structure": "a measured one from the Crystallography Open Database"}, "values": {"largest_r_pm_per_V": 1.38, "largest_n3r_pm_per_V": 13.7, "largest_n3r_over_the_permittivity_along_the_field_pm_per_V": 1.82, "of_the_largest_r": {"light_polarised": "along c", "field": "along c", "electrons_part_pm_per_V": 1.79, "ions_part_pm_per_V": -0.41, "clamped_permittivity_along_the_field": 7.53, "vibrations_that_give_most": [{"frequency_cm-1": 157, "part_pm_per_V": 0.71, "kinetic_energy": "49% on S, 41% on Ga and 10% on Li"}, {"frequency_cm-1": 350, "part_pm_per_V": -0.58, "kinetic_energy": "64% on Li and 31% on S"}, {"frequency_cm-1": 354, "part_pm_per_V": -0.34, "kinetic_energy": "46% on S, 44% on Li and 10% on Ga"}]}, "r_pm_per_V": {"r33": -1.38, "r23": 0.72, "r51": 0.71, "r13": 0.71, "r42": 0.69}, "electrons_parts_pm_per_V": {"r33": -1.79, "r23": 0.78, "r51": 0.85, "r13": 0.85, "r42": 0.75}, "ions_parts_pm_per_V": {"r33": 0.41, "r23": -0.07, "r51": -0.14, "r13": -0.14, "r42": -0.07}, "refractive_indices_for_light_polarised": {"along a": 2.144, "along b": 2.104, "along c": 2.145}}, "ground_state": {"method": "r²SCAN", "program": "dft", "energy_above_hull_meV_per_atom": 0, "magnetic_order": "none"}, "notes_on_the_results": {"notes": ["The electrons' response keeps r²SCAN's own gap, which is about 3.7 eV on its k-mesh, though a mesh can miss the band edges. The cell is clamped, as above its acoustic resonances, so the part that a piezoelectric strain adds is left out.", "The product n³r is largest for about the same light and field as r.", "The ratio of n³r to the clamped permittivity along the field is largest for about the same light and field as r."]}, "run_times": {"this_property": ["r²SCAN DFPT Raman tensors and χ⁽²⁾ with their ground state (16 atoms, 18 k-points, 48-point k-mesh for the density and further k-points of its own for the field's response): 2.1 min on 16 vCPUs (AMD EPYC).", "r²SCAN DFPT Γ-point phonons, permittivity and Born charges with their ground state (16 atoms, 36 k-points, further k-points of its own for the field's response): 33 s on 16 vCPUs (AMD EPYC).", "Together these used 42 vCPU-minutes."]}}